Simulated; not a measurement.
{"formula": "IrIn", "space_group": "C2/m", "property": "relaxed structure and formation energy", "method": {"name": "r²SCAN", "program": "dft", "known_error": "On alloys and other crystals with few anions or none in our tests, it missed measured formation enthalpies by 0.05 eV per atom and volumes by 1.5% on average. Its competing phases and elements may have used any of our builds. Put on one zero, their energies agreed within 0.13 meV per atom in nine of ten, but about one magnetic run in fifty ended in another state."}, "notes": ["A learned potential took the relaxation's first steps, and DFT finished it. No distortion of lower symmetry was looked for, except any that an order of spins or orbitals brings, so the crystal may be unstable against one.", "The values with spin–orbit coupling rest on a further run, with no atom moved. All the others leave it out.", "The hull is built from a list of measured and predicted phases of these elements, in the same method. Most of those were relaxed by a learned potential and then loosely by DFT, which in a few left the potential's cell as it was.", "In our tests the cohesive energies of 22 transition metals missed by 0.4 eV per atom on average, and a compound carries its elements' errors in proportion.", "The states at the Fermi level are averaged over about 0.1 eV.", "A label such as Ir1 counts that element's sites, in the structure's order.", "The formation energy is relative to fcc Ir and tetragonal In."], "structure": {"cell": {"a": 13.124, "b": 4.451, "c": 7.461, "beta": 123.32}, "sites": [["Ir", "2a", 0, 0, 0], ["Ir", "4i", 0.1006, 0, 0.4381], ["Ir", "4i", 0.2555, 0, 0.277], ["In", "2d", 0, 0.5, 0.5], ["In", "4i", 0.1545, 0, 0.853], ["In", "4i", 0.3693, 0, 0.749]], "relaxed_in": "r²SCAN", "before_relaxation": {"source": "a calculated one from the Alexandria database", "space_group": "C2/m", "cell": {"a": 13.261, "b": 4.487, "c": 7.523, "beta": 123.47}, "sites": [["Ir", "2a", 0, 0, 0], ["Ir", "4i", 0.1021, 0, 0.4404], ["Ir", "4i", 0.2561, 0, 0.2784], ["In", "2d", 0, 0.5, 0.5], ["In", "4i", 0.154, 0, 0.8534], ["In", "4i", 0.3703, 0, 0.7516]]}}, "values": {"formation_energy_eV_per_atom": -0.131, "energy_above_hull_meV_per_atom": 81, "cohesive_energy_eV_per_atom": 4.89, "band_gap_eV": 0.0, "states_at_fermi_level_per_eV_per_atom": 0.49, "unenhanced_sommerfeld_coefficient_mJ_per_K2_per_mol_of_atoms": 1.15, "density_g_per_cm3": 14.0, "volume_Å3_per_atom": 18.21, "magnetic_order": "none", "formation_energy_with_spin_orbit_eV_per_atom": -0.122, "band_gap_with_spin_orbit_eV": 0.0, "states_at_fermi_level_with_spin_orbit_per_eV_per_atom": 0.53, "dimensions_of_bonding": 3, "is_polar": false, "nearest_neighbours_Å": {"Ir–In": 2.68, "Ir–Ir": 2.77}, "neighbours": {"Ir1": "4 Ir (2 at 2.77 and 2 at 2.81 Å) and 6 In (2 at 2.79 and 4 at 2.81 Å)", "Ir2": "7 In at 2.75 to 2.97 Å and 5 Ir at 2.77 to 3.24 Å [distorted anticuboctahedron]", "Ir3": "7 In at 2.68 to 2.98 Å and 4 Ir (1 at 2.81, 1 at 2.87 and 2 at 2.94 Å)", "In1": "6 Ir (2 at 2.68 and 4 at 2.75 Å) and 6 In (2 at 3.15 and 4 at 3.18 Å)", "In2": "6 Ir at 2.68 to 2.92 Å and 5 In (2 at 3.16, 2 at 3.18 and 1 at 3.31 Å)", "In3": "8 Ir at 2.71 to 2.98 Å and 3 In (1 at 3.15, 1 at 3.31 and 1 at 3.42 Å)"}, "lowest_mixture_of_other_formulas": [{"formula": "IrIn2", "space_group": "Fm-3m", "share_of_atoms": 0.75, "formation_energy_eV_per_atom": -0.282, "structure_is_from": "Alexandria"}, {"formula": "Ir", "share_of_atoms": 0.25}], "energy_above_that_mixture_meV_per_atom": 81}, "notes_on_the_results": {"notes": ["Another structure of this formula, one built by analogy with a form of RhIn, in space group Pm-3m, lies 10 meV per atom above the crystal.", "No lower state came from starting with parallel spins."]}, "run_times": {"relaxation_and_ground_state": ["The learned potential PET-MAD, first guess at the structure, which DFT may not use (10 atoms): 14 s on 4 vCPUs (AMD EPYC).", "r²SCAN single point, 5 runs (10 atoms): from 21 s (45 k-points, spin-polarised) to 58 s (192 k-points, spin-polarised, light settings) on 4 vCPUs, summing to 2.9 min.", "r²SCAN relaxation (10 atoms, 225 k-points, 6 steps): 29 s on 4 vCPUs (Intel Xeon 6975P-C).", "r²SCAN single point with band energies (10 atoms, 270 k-points, bands at 314 k-points): 45 s on 4 vCPUs (Intel Xeon Platinum 8488C).", "r²SCAN single point with density of states (10 atoms, 108 k-points, 864-point k-mesh for the density of states): 18 s on 4 vCPUs (Intel Xeon 6975P-C).", "r²SCAN+SOC single point with density of states (10 atoms, 108 k-points, 864-point k-mesh for the density of states): 4 s on one H100 GPU.", "Together these used 19 vCPU-minutes and 4 s of an H100."]}}